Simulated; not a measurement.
{"series": "Capture at the levels of v_Si–v_Si in silicon", "what_changes": "the charge", "about": "These values are gathered from the members' own records, and the series may have further members that aren't given here. A pair of members is compared in the methods that have both. The methods disagree on it if two put it in opposite orders, each by more than any stated margin, and it's otherwise too close to tell if one is within that margin. Signs are counted likewise. A percentage is null where the mean size is within the margin. Agreement between methods doesn't show that they're right.", "quantities": [{"quantity": "the level above the valence band, in eV", "methods_and_checks": ["DFT, in supercells of 120 to 224 sites, with the screened hybrid HSE06, r²SCAN with 1/ε∞ of exact exchange (DD-r²SCAN), the middle-range hybrid HISS and plain r²SCAN. Each has its own band edges and its own curves, along the line between the two charges' minima. A small v is a vacancy. HSE06's levels passed their lab check, missing 55 measured ones, mostly in Si, Ge and GaN, by 0.13 eV on average (10% of the gap), while HISS's and r²SCAN's failed it. HSE06's differences within a host missed by 0.14 eV, nearly their own mean size, its only three in oxides were about 0.4 eV too shallow, and no gate oxide or silicon nitride was checked."], "members": [{"member": "(+1/0)", "note": "Its own record has further notes.", "HSE06": 0.17, "DD-r²SCAN": 0.15, "HISS": 0.29, "r²SCAN": 0.04}, {"member": "(0/-1)", "note": "Its own record has further notes.", "HSE06": 0.8, "DD-r²SCAN": 0.72, "HISS": 1.01, "r²SCAN": 0.5}, {"member": "(-1/-2)", "note": "Its own record has further notes.", "HSE06": 0.96, "DD-r²SCAN": 0.9, "HISS": 1.16, "r²SCAN": 0.7}], "agreement": {"margin": 0.03, "all methods": {"on_each_member's_sign": {"agree": 3, "disagree": 0}, "on_each_pair's_order": {"agree": 3, "disagree": 0}}, "DD-r²SCAN against HSE06": {"on_each_member's_sign": {"agree": 3, "disagree": 0}, "on_each_pair's_order": {"agree": 3, "disagree": 0}, "mean_difference": -0.0533, "mean_absolute_difference_as_percent_of_the_mean_size": 8.3, "mean_absolute_difference_in_changes_between_members_as_percent_of_their_mean_size": 7.6}, "HISS against HSE06": {"on_each_member's_sign": {"agree": 3, "disagree": 0}, "on_each_pair's_order": {"agree": 3, "disagree": 0}, "mean_difference": 0.177, "mean_absolute_difference_as_percent_of_the_mean_size": 27.5, "mean_absolute_difference_in_changes_between_members_as_percent_of_their_mean_size": 11.4}, "r²SCAN against HSE06": {"on_each_member's_sign": {"agree": 3, "disagree": 0}, "on_each_pair's_order": {"agree": 3, "disagree": 0}, "mean_difference": -0.23, "mean_absolute_difference_as_percent_of_the_mean_size": 35.8, "mean_absolute_difference_in_changes_between_members_as_percent_of_their_mean_size": 21.5}}}, {"quantity": "the mean of the two charges' relaxation energies, in eV", "methods_and_checks": ["DFT, in supercells of 120 to 224 sites, with the screened hybrid HSE06, r²SCAN with 1/ε∞ of exact exchange (DD-r²SCAN), the middle-range hybrid HISS and plain r²SCAN. Each has its own band edges and its own curves, along the line between the two charges' minima. A small v is a vacancy. These missed their lab check: 20 in HSE06, mostly in GaN, were too large by 0.17 eV on average (53% of their mean), as an offset and not a factor, though changes within a host were good to 28%."], "members": [{"member": "(+1/0)", "note": "Its own record has further notes. In HSE06, DD-r²SCAN, HISS and r²SCAN v_Si–v_Si(+1) changes its electronic state on the way to the valence band, probably as its remaining electron hops to the carrier's atom.", "HSE06": 0.11, "DD-r²SCAN": 0.07, "HISS": 0.16, "r²SCAN": 0.05}, {"member": "(0/-1)", "note": "Its own record has further notes.", "HSE06": 0.21, "DD-r²SCAN": 0.19, "HISS": 0.24, "r²SCAN": 0.15}, {"member": "(-1/-2)", "note": "Its own record has further notes.", "HSE06": 0.18, "DD-r²SCAN": 0.17, "HISS": 0.21, "r²SCAN": 0.12}], "agreement": {"margin": 0.03, "all methods": {"on_each_member's_sign": {"agree": 3, "disagree": 0}, "on_each_pair's_order": {"disagree": 0}}, "DD-r²SCAN against HSE06": {"on_each_member's_sign": {"agree": 3, "disagree": 0}, "on_each_pair's_order": {"disagree": 0}, "mean_difference": -0.0233, "mean_absolute_difference_as_percent_of_the_mean_size": 14.0, "mean_absolute_difference_in_changes_between_members_as_percent_of_their_mean_size": 30.0}, "HISS against HSE06": {"on_each_member's_sign": {"agree": 3, "disagree": 0}, "on_each_pair's_order": {"disagree": 0}, "mean_difference": 0.0367, "mean_absolute_difference_as_percent_of_the_mean_size": 22.0, "mean_absolute_difference_in_changes_between_members_as_percent_of_their_mean_size": 20.0}, "r²SCAN against HSE06": {"on_each_member's_sign": {"agree": 3, "disagree": 0}, "on_each_pair's_order": {"disagree": 0}, "mean_difference": -0.06, "mean_absolute_difference_as_percent_of_the_mean_size": 36.0, "mean_absolute_difference_in_changes_between_members_as_percent_of_their_mean_size": 0.0}}}, {"quantity": "the classical barrier to capturing an electron, in eV, where the level is in the gap and the curves give one under 2.5", "methods_and_checks": ["DFT, in supercells of 120 to 224 sites, with the screened hybrid HSE06, r²SCAN with 1/ε∞ of exact exchange (DD-r²SCAN), the middle-range hybrid HISS and plain r²SCAN. Each has its own band edges and its own curves, along the line between the two charges' minima. A small v is a vacancy. These missed their lab check: half of 16 in HSE06 were 0.12 to 2.3 eV where the measured activation energy is under 0.09, so a high one doesn't show that the real capture is slow."], "members": [{"member": "(+1/0)", "note": "Its own record has further notes. HSE06's is not found, as the level stops moving. DD-r²SCAN's and r²SCAN's rest on an extended curve."}, {"member": "(0/-1)", "note": "Its own record has further notes. HSE06's and r²SCAN's rest on an extended curve.", "HSE06": 0.08, "r²SCAN": 0.05}, {"member": "(-1/-2)", "note": "Its own record has further notes. DD-r²SCAN's rests on an extended curve.", "HSE06": 0.0, "DD-r²SCAN": 0.01, "HISS": 0.0, "r²SCAN": 0.01}]}, {"quantity": "the classical barrier to capturing a hole, in eV, where the level is in the gap and the curves give one under 2.5", "methods_and_checks": ["DFT, in supercells of 120 to 224 sites, with the screened hybrid HSE06, r²SCAN with 1/ε∞ of exact exchange (DD-r²SCAN), the middle-range hybrid HISS and plain r²SCAN. Each has its own band edges and its own curves, along the line between the two charges' minima. A small v is a vacancy. These missed their lab check: half of 16 in HSE06 were 0.12 to 2.3 eV where the measured activation energy is under 0.09, so a high one doesn't show that the real capture is slow."], "members": [{"member": "(+1/0)", "note": "Its own record has further notes. HSE06's, DD-r²SCAN's and HISS's rest on an extended curve. In HSE06, DD-r²SCAN, HISS and r²SCAN v_Si–v_Si(+1) changes its electronic state on the way to the valence band, probably as its remaining electron hops to the carrier's atom.", "HSE06": 0.03, "DD-r²SCAN": 0.05, "HISS": 0.04, "r²SCAN": 0.0}, {"member": "(0/-1)", "note": "Its own record has further notes. HSE06's and DD-r²SCAN's rest on an extended curve."}, {"member": "(-1/-2)", "note": "Its own record has further notes. HSE06's is 1.3 to over 2.5, by where the extension begins. DD-r²SCAN's and HISS's rest on an extended curve. In HSE06 the range of the hole's barrier includes an extension from a point at which two orbitals seem to mix, which tends to be too high."}]}]}